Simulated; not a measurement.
{"material": "amorphous SiO₂/largely crystalline HfO₂ with an oxide layer of Hg", "family": "dipole layers between amorphous silica and largely crystalline hafnia", "design": {"dopant": "Hg", "codopant": null, "share": 50}, "added_cations_1e14_per_cm2": {"Hg": 7.26}, "method": "Learned potentials made this structure. NEP89 quenched the two films, and PET-MAD relaxed them, and then, with every mass set to 25 u, melted the middle of the stack at 5000 K, held it at 3200 K for 4.5 ps, cooled it to 1400 K in 9 ps and then to 100 K, and relaxed it. r²SCAN at 500 eV (PAW, Γ point, dipole correction) then relaxed it for up to 12 steps, towards 0.12 eV/Å. Atoms tagged 0 stayed where the potentials put them, and those tagged 2 moved as one body. The undoped stacks' and crystalline oxides' values were calculated beforehand in the DFT code, with the same PAW files. A threshold shift is the vacuum step of a blank, which is the same stack with a layer of HfO₂, less this stack's.", "check_against_measurements": "This method missed its check: for six elements, differences between mean shifts were 0.32 V off, where 0.25 was allowed and predicting no change gives 0.44. That supports a large change's direction, and not its size. The other quantities are unchecked. No measured shift was compared for Hg.", "limits": "There is no silicon channel, gate metal or fixed charge, and the layer was put at the interface by hand. The potentials have no explicit long-range electrostatics. PET-MAD's energies favour large dipoles more than r²SCAN's do, so it probably exaggerates differences between layers. The slab's free faces can set its gap. The melt's height is fixed by an assumed volume for each oxide, which the added thickness mostly repeats.", "note": "This is one small glass. Its step scatters from glass to glass by 0.6 to 1.2 V, depending on the layer, so only the mean of many is a prediction. A state's shares are as the DFT code divides it among the atoms, and another division would give other shares.", "zero_of_the_shifts": "The blank only adds HfO₂ to HfO₂, which should shift nothing, yet its vacuum step lies 0.26 ± 0.05 V from that of the stack with no layer, for an unknown cause. So the zero of these shifts is unsure by about that much, and those from the blank were mostly more negative than the measured ones.", "r2SCAN": {"vacuum_step_hafnia_less_silica_eV": -0.76, "slab_gap_eV": 2.211, "highest_filled_state_shares": {"Si": 0.0, "O": 0.83, "Hf": 0.01, "Hg": 0.15}, "lowest_empty_state_shares": {"Si": 0.01, "O": 0.51, "Hf": 0.03, "Hg": 0.45}, "threshold_shift_V": -1.035, "largest_force_left_eV_per_angstrom": 0.893, "dopants": {"Hg": {"effective_coordination_number": 2.27, "oxygen_bond_angstrom": 2.051, "share_of_its_oxygens_on_Si": 0.31, "share_of_its_oxygens_on_Hf": 0.62}}, "Si_O_Si_bridges": 44, "oxygens_on_one_Si": 8, "O_O_bonds": 0}, "structure_from_the_learned_potentials": {"cell_angstrom": [10.5, 10.5, 29.0], "elements": "Si O O Si O O Si O O O O O O O O O O O Si Si O Si O O O O Si Si O O Si O O Si Si O Si O Si Si O O O O Si Si O O O O O O O Si Si O O O Si Si Si O O Si O O O Si O O O Si O O O O Hf O O O O Hf O O O O Hf O O O O O O Hf O Hf O O Hf O O O O Hf Hf Hf Hf Hf O Hf Hf Hf Hf O Hf Hf Hf O Hf O O O O Hf O Hf O O O O O O O O O O Hf O O Hf O Hf O O Hg Hg Hg O O Hg O O O Hg Hg O Hg O O Hg", "tags": "0010011010001101100100001001101110110010011110000110110111001001011101011112112111121122221212222122122211212111212211221112211122121222112221121111111111111111", "positions_angstrom": [[9.808, 4.388, 5.986], [6.827, 3.411, 7.78], [8.312, 8.782, 18.45], [0.954, 9.727, 6.434], [6.502, 7.398, 5.438], [5.017, 6.598, 9.748], [3.0, 4.523, 9.186], [2.878, 5.903, 8.342], [8.576, 7.546, 9.779], [0.759, 0.532, 5.448], [5.803, 4.938, 5.99], [9.678, 7.114, 7.442], [5.574, 5.5, 12.195], [10.295, 7.236, 11.875], [9.866, 4.404, 7.601], [3.178, 8.361, 9.329], [0.814, 1.207, 11.095], [4.779, 7.23, 7.275], [6.358, 0.833, 6.422], [9.804, 1.557, 10.65], [8.28, 4.0, 5.592], [10.03, 7.358, 5.878], [0.396, 3.266, 5.494], [7.738, 0.859, 7.32], [6.477, 4.124, 10.236], [0.888, 8.255, 5.752], [6.811, 3.658, 6.184], [9.723, 9.216, 19.142], [4.769, 9.881, 10.745], [4.859, 0.7, 7.138], [10.474, 4.157, 9.079], [3.773, 7.471, 11.78], [7.828, 3.347, 18.037], [3.263, 0.778, 7.572], [5.812, 3.254, 9.055], [3.335, 4.946, 10.753], [3.914, 7.117, 8.618], [10.159, 9.804, 7.456], [8.704, 2.634, 13.159], [6.037, 6.415, 6.633], [4.265, 3.652, 8.599], [1.947, 0.864, 13.551], [5.643, 1.775, 9.775], [1.572, 3.79, 9.078], [4.438, 6.086, 11.186], [0.844, 1.93, 6.299], [7.196, 6.24, 7.792], [6.655, 10.052, 5.441], [10.175, 5.834, 5.312], [3.478, 1.504, 11.531], [10.267, 5.521, 9.917], [2.39, 1.992, 6.862], [2.293, 9.612, 11.552], [4.382, 0.912, 10.301], [7.415, 8.677, 5.835], [2.531, 4.317, 16.243], [9.723, 3.022, 9.96], [3.239, 0.858, 9.158], [9.21, 0.554, 7.968], [8.287, 7.394, 8.21], [2.077, 0.686, 11.951], [6.299, 2.237, 5.577], [8.869, 8.301, 5.191], [3.516, 8.82, 10.868], [10.222, 1.77, 7.498], [8.147, 5.719, 11.548], [8.88, 1.533, 11.985], [6.926, 4.698, 11.674], [7.6, 8.695, 7.477], [9.163, 0.516, 9.582], [2.43, 9.941, 7.102], [9.339, 6.519, 10.799], [9.602, 2.738, 19.736], [2.646, 8.122, 19.906], [6.176, 8.121, 19.741], [6.196, 9.08, 23.798], [6.103, 9.702, 18.38], [4.408, 0.443, 18.193], [2.698, 9.083, 23.8], [7.857, 5.869, 18.169], [4.351, 5.737, 18.174], [7.804, 1.768, 19.523], [6.174, 2.924, 19.904], [4.442, 6.677, 21.796], [2.655, 2.864, 19.855], [0.868, 3.296, 18.115], [4.441, 2.679, 23.372], [9.694, 6.641, 23.757], [0.944, 9.402, 21.987], [2.694, 3.828, 23.809], [10.021, 3.506, 13.447], [6.192, 1.386, 23.743], [2.706, 0.32, 20.186], [2.695, 0.017, 22.266], [0.936, 1.431, 21.787], [6.196, 0.018, 22.27], [4.44, 1.427, 21.786], [7.384, 0.735, 17.891], [9.696, 0.021, 22.273], [9.696, 9.085, 23.804], [9.677, 5.535, 20.114], [4.445, 9.4, 21.981], [7.945, 1.43, 21.79], [4.446, 7.933, 23.376], [0.949, 1.758, 19.518], [6.099, 4.471, 18.458], [0.942, 2.679, 23.377], [2.644, 4.363, 18.399], [6.189, 3.828, 23.799], [0.963, 6.964, 19.739], [7.904, 7.042, 19.74], [9.642, 4.385, 18.411], [7.947, 7.934, 23.377], [6.426, 9.231, 16.284], [6.192, 5.268, 22.276], [2.693, 5.269, 22.282], [4.382, 7.062, 19.644], [6.161, 5.613, 20.139], [0.945, 7.935, 23.382], [9.692, 1.389, 23.747], [9.491, 4.679, 16.27], [1.446, 0.673, 17.961], [0.922, 5.805, 18.138], [9.694, 5.271, 22.283], [7.948, 6.679, 21.795], [3.971, 4.936, 15.035], [9.722, 0.177, 19.882], [6.198, 0.331, 20.14], [7.945, 4.153, 21.99], [7.948, 9.402, 21.984], [4.11, 6.959, 15.151], [2.695, 6.64, 23.753], [5.956, 5.136, 16.162], [2.69, 1.386, 23.738], [0.944, 4.155, 21.995], [6.198, 6.638, 23.747], [2.68, 9.716, 18.541], [2.643, 5.576, 20.127], [4.44, 4.15, 21.984], [7.942, 2.682, 23.377], [9.692, 3.83, 23.809], [4.432, 1.819, 19.656], [9.705, 8.043, 20.301], [0.94, 6.682, 21.799], [2.301, 7.786, 15.267], [0.829, 3.663, 15.091], [7.405, 3.675, 15.599], [4.44, 3.261, 18.129], [7.403, 3.568, 12.738], [7.451, 0.224, 15.418], [4.331, 8.48, 18.067], [0.375, 8.315, 15.329], [4.959, 3.192, 14.702], [3.521, 1.934, 14.21], [6.285, 7.193, 16.143], [0.64, 8.738, 18.459], [10.05, 6.571, 15.84], [2.68, 5.009, 13.529], [8.252, 1.906, 14.58], [1.233, 6.077, 12.654]]}, "structure_after_r2SCAN": {"cell_angstrom": [10.5, 10.5, 29.0], "elements": "Si O O Si O O Si O O O O O O O O O O O Si Si O Si O O O O Si Si O O Si O O Si Si O Si O Si Si O O O O Si Si O O O O O O O Si Si O O O Si Si Si O O Si O O O Si O O O Si O O O O Hf O O O O Hf O O O O Hf O O O O O O Hf O Hf O O Hf O O O O Hf Hf Hf Hf Hf O Hf Hf Hf Hf O Hf Hf Hf O Hf O O O O Hf O Hf O O O O O O O O O O Hf O O Hf O Hf O O Hg Hg Hg O O Hg O O O Hg Hg O Hg O O Hg", "tags": "0010011010001101100100001001101110110010011110000110110111001001011101011112112111121122221212222122122211212111212211221112211122121222112221121111111111111111", "positions_angstrom": [[9.808, 4.388, 5.986], [6.827, 3.411, 7.78], [6.85, 10.19, 18.089], [0.954, 9.727, 6.434], [6.502, 7.398, 5.438], [4.992, 6.634, 9.758], [2.997, 4.525, 9.19], [2.878, 5.903, 8.342], [8.54, 7.551, 9.777], [0.759, 0.532, 5.448], [5.803, 4.938, 5.99], [9.678, 7.114, 7.442], [5.546, 5.662, 12.163], [10.211, 7.25, 11.894], [9.866, 4.404, 7.601], [3.152, 8.374, 9.305], [0.733, 1.345, 11.225], [4.779, 7.23, 7.275], [6.358, 0.833, 6.422], [9.725, 1.623, 10.699], [8.28, 4.0, 5.592], [10.03, 7.358, 5.878], [0.396, 3.266, 5.494], [7.738, 0.859, 7.32], [6.405, 4.192, 10.195], [0.888, 8.255, 5.752], [6.811, 3.658, 6.184], [8.237, 10.635, 18.804], [4.716, 9.917, 10.74], [4.859, 0.7, 7.138], [10.466, 4.177, 9.087], [3.666, 7.537, 11.745], [6.433, 4.705, 17.789], [3.263, 0.778, 7.572], [5.803, 3.262, 9.045], [3.322, 4.967, 10.746], [3.914, 7.117, 8.618], [10.159, 9.804, 7.456], [8.39, 2.7, 13.154], [6.037, 6.415, 6.633], [4.265, 3.652, 8.599], [2.026, 0.999, 13.579], [5.642, 1.788, 9.77], [1.563, 3.801, 9.079], [4.363, 6.162, 11.19], [0.844, 1.93, 6.299], [7.196, 6.24, 7.792], [6.655, 10.052, 5.441], [10.175, 5.834, 5.312], [3.468, 1.596, 11.512], [10.263, 5.562, 9.896], [2.39, 1.992, 6.862], [2.23, 9.738, 11.509], [4.362, 0.955, 10.307], [7.415, 8.677, 5.835], [1.126, 5.649, 16.052], [9.684, 3.068, 9.96], [3.225, 0.892, 9.152], [9.21, 0.554, 7.968], [8.287, 7.394, 8.21], [2.066, 0.811, 11.977], [6.299, 2.237, 5.577], [8.869, 8.301, 5.191], [3.433, 8.887, 10.845], [10.222, 1.77, 7.498], [8.137, 5.663, 11.507], [8.686, 1.635, 11.952], [6.812, 4.775, 11.63], [7.6, 8.695, 7.477], [9.186, 0.549, 9.588], [2.43, 9.941, 7.102], [9.306, 6.524, 10.791], [8.173, 4.162, 19.479], [1.167, 9.561, 19.551], [4.699, 9.55, 19.361], [4.71, 10.541, 23.462], [4.608, 11.114, 18.02], [2.926, 1.861, 17.822], [1.212, 10.544, 23.464], [6.518, 7.238, 17.885], [2.916, 7.128, 17.826], [6.359, 3.154, 19.207], [4.705, 4.331, 19.568], [2.957, 8.138, 21.46], [1.256, 4.297, 19.52], [-0.564, 4.688, 17.831], [2.955, 4.14, 23.036], [8.208, 8.102, 23.421], [-0.541, 10.863, 21.651], [1.208, 5.289, 23.474], [9.694, 3.602, 13.348], [4.706, 2.848, 23.407], [1.213, 1.756, 19.827], [1.209, 1.478, 21.931], [-0.549, 2.893, 21.451], [4.711, 1.479, 21.934], [2.954, 2.888, 21.451], [5.922, 2.116, 17.56], [8.21, 1.482, 21.937], [8.21, 10.546, 23.469], [8.242, 6.979, 19.807], [2.96, 10.861, 21.645], [6.459, 2.892, 21.455], [2.96, 9.394, 23.041], [-0.483, 3.168, 19.211], [4.742, 5.864, 18.155], [-0.544, 4.14, 23.041], [1.188, 5.804, 18.134], [4.703, 5.289, 23.464], [-0.527, 8.406, 19.405], [6.442, 8.475, 19.409], [8.204, 5.766, 18.146], [6.461, 9.395, 23.042], [5.019, 10.436, 15.976], [4.707, 6.729, 21.94], [1.207, 6.73, 21.947], [2.914, 8.49, 19.283], [4.717, 7.069, 19.795], [-0.541, 9.397, 23.046], [8.207, 2.85, 23.412], [8.136, 5.67, 15.887], [-0.041, 2.104, 17.611], [-0.55, 7.2, 17.816], [8.209, 6.732, 21.948], [6.462, 8.141, 21.459], [3.038, 5.648, 15.332], [8.234, 1.605, 19.527], [4.693, 1.759, 19.788], [6.459, 5.615, 21.654], [6.463, 10.863, 21.649], [2.883, 7.585, 14.742], [1.209, 8.102, 23.417], [4.861, 6.34, 16.009], [1.205, 2.847, 23.402], [-0.542, 5.616, 21.659], [4.712, 8.099, 23.412], [1.187, 11.129, 18.184], [1.176, 7.048, 19.798], [2.954, 5.612, 21.649], [6.457, 4.143, 23.041], [8.206, 5.292, 23.473], [3.0, 3.232, 19.299], [8.224, 9.499, 19.989], [-0.545, 8.143, 21.463], [1.123, 8.523, 14.791], [-0.206, 4.372, 15.131], [6.413, 4.454, 15.326], [3.039, 4.683, 17.654], [7.076, 3.589, 12.688], [6.555, 0.993, 15.331], [2.829, 9.885, 17.686], [-0.757, 9.208, 14.892], [4.34, 3.908, 15.108], [3.261, 2.429, 14.279], [4.863, 8.403, 15.929], [-0.847, 10.17, 18.125], [8.813, 7.499, 15.324], [2.534, 4.94, 13.476], [7.965, 2.154, 14.612], [1.146, 6.076, 12.645]]}, "run_times": ["melt and quench of 2 cells with the learned potential PET-MAD, 64 runs (160 atoms): 2,447 to 7,797 s each on 4 vCPUs (AMD EPYC, Intel Xeon).", "r²SCAN relaxation, 121 runs (160 atoms): 114 to 1,939 s each on 16 vCPUs (AMD EPYC, Intel Xeon).", "HSE06 single point, 3 runs (160 atoms): 553 to 1,151 s each on 16 vCPUs (AMD EPYC, Intel Xeon)."]}